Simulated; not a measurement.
{"formula": "AlWO4", "space_group": "P2_1/c", "property": "relaxed structure and formation energy", "method": {"name": "r²SCAN+U (U = 3 eV on W)", "program": "dft", "known_error": "On oxides and halides with a U in our tests, it missed measured formation enthalpies by 0.03 eV per atom and volumes by 1% on average. Its competing phases and elements may have used any of our builds. Put on one zero, their energies agreed within 0.13 meV per atom in nine of ten, but about one magnetic run in fifty ended in another state."}, "notes": ["A learned potential took the relaxation's first steps, and DFT finished it. No distortion of lower symmetry was looked for, except any that an order of spins or orbitals brings, so the crystal may be unstable against one.", "The values with spin–orbit coupling rest on a further run, with no atom moved and the spins started along c. All the others leave it out.", "The hull is built from a list of measured and predicted phases of these elements, in the same method. Most of those were relaxed by a learned potential and then loosely by DFT, which in a few left the potential's cell as it was.", "The energies of the metals with a U, and of O₂, F₂ and Cl₂, each have a shift that is fitted to measured formation enthalpies.", "A label such as O1 counts that element's sites, in the structure's order.", "The formation energy is relative to fcc Al, W's fitted energy and O₂'s fitted energy.", "Its gap is called direct or indirect in the zone of the magnetic cell, which is twice as large as the crystal's primitive cell and folds its bands.", "The formation energy isn't corrected for spin–orbit coupling.", "The gap in r²SCAN+U may be too narrow, but a U on Mo or W can also open a gap in a crystal that is really a metal.", "The magnetic orders were compared without spin–orbit coupling, which is strong on W, and can change which is lowest.", "r²SCAN+U can choose the wrong magnetic order, or give one to a crystal that really has none.", "A U can give moments to a compound with one d electron that really has none, as it does the metal SrVO₃, and VO₂, whose ions really pair."], "caution": "Some of these results are doubtful; see the notes after them.", "values": {"formation_energy_eV_per_atom": -2.622, "energy_above_hull_meV_per_atom": 51, "band_gap_eV": 0.96, "gap_is_direct": false, "least_direct_gap_eV": 1.03, "density_g_per_cm3": 7.5, "volume_Å3_per_atom": 10.14, "magnetic_order": "antiferromagnetic", "kind_of_order_is_decided_in_this_method": true, "net_moment_μB_per_formula_unit": 0.0, "band_gap_with_spin_orbit_eV": 0.96, "dimensions_of_bonding": 3, "is_polar": false, "nearest_neighbours_Å": {"Al–O": 1.91, "W–O": 1.93}, "neighbours": {"Al": "6 O (2 at 1.91, 2 at 1.92 and 2 at 1.95 Å) [AlO₆ octahedron, angles 81 to 99°]", "W": "6 O (2 at 1.93, 2 at 1.97 and 2 at 2.00 Å) [WO₆ octahedron, angles 78 to 102°]", "O1": "2 Al at 1.92 and 1.95 Å and 1 W at 1.97 Å", "O2": "1 Al at 1.91 Å and 2 W at 1.93 and 2.00 Å"}, "shortest_distances_of_other_pairs_Å": {"Al–W": 3.0, "Al–Al": 3.53, "W–W": 3.53}, "lowest_mixture_of_other_formulas": [{"formula": "Al2O3", "space_group": "R-3c", "share_of_atoms": 0.417, "formation_energy_eV_per_atom": -3.397, "structure_is_from": "the Materials Project"}, {"formula": "W17O47", "space_group": "P2/m", "share_of_atoms": 0.41, "formation_energy_eV_per_atom": -2.182, "structure_is_from": "the Materials Project"}, {"formula": "WO2", "space_group": "P4_2/mnm", "share_of_atoms": 0.173, "formation_energy_eV_per_atom": -1.988, "structure_is_from": "the Materials Project"}], "energy_above_that_mixture_meV_per_atom": 33}, "measured": ["Measured on AlWO4 (C2/m): density 7.69 g/cm³ (single crystal).", "Measured on AlWO4 (C2/m): volume 9.78 Å³/atom (diffraction)."], "structure": {"cell": {"a": 5.405, "b": 4.499, "c": 5.431, "beta": 112.84}, "sites": [["Al", "2a", 0, 0, 0], ["W", "2d", 0.5, 0, 0.5], ["O", "4e", 0.1468, 0.197, 0.3392], ["O", "4e", 0.3404, 0.6929, 0.64]], "relaxed_in": "r²SCAN+U (U = 3 eV on W)", "before_relaxation": {"source": "a calculated one from the Alexandria database", "space_group": "P2_1/c", "cell": {"a": 5.474, "b": 4.587, "c": 5.503, "beta": 112.84}, "sites": [["Al", "2a", 0, 0, 0], ["W", "2d", 0.5, 0, 0.5], ["O", "4e", 0.1465, 0.1987, 0.3371], ["O", "4e", 0.3392, 0.6905, 0.639]]}}, "notes_on_the_results": {"notes": ["Through its 6 O, Al shares edges with 2 W, and corners with 4 Al (Al–O–Al 132°) and 4 W. Through its 6 O, W shares edges with 2 Al, and corners with 4 Al and 4 W (W–O–W 127°).", "The crystal lies 51 meV per atom above another structure of this formula, a measured one (COD 1544388) in space group C2/m. That structure has a formation energy of −2.673 eV per atom and 9.9 Å³ per atom, and is listed with 12 atoms in its primitive cell. On its own mesh of k-points, that structure's gap is 2.1 eV in r²SCAN+U.", "Occupations of the d shells' natural orbitals, out of 1 for each spin, with U = 3 eV on W: W, majority 0.98, 0.39, 0.36, 0.32, 0.26 and minority 0.37, 0.34, 0.27, 0.22, 0.14.", "The electrons with a U may settle in several states, and this is the lowest that a search found in this cell."]}, "run_times": {"relaxation_and_ground_state": ["The learned potential PET-MAD, first guess at the structure, which DFT may not use (12 atoms): 12 s on 4 vCPUs (Intel Xeon).", "r²SCAN+U single point, 9 runs: from 7 s (12 atoms, 72 k-points, spin-polarised) to 19 s (12 atoms, 192 k-points, spin-polarised, light settings) on 4 vCPUs (AMD EPYC), summing to 1.9 min.", "r²SCAN+U single point, 13 runs (spin-polarised): from 7 s (24 atoms, 80 k-points, light settings) to 18 s (12 atoms, 336 k-points) on 16 vCPUs, summing to 2.6 min.", "r²SCAN+U search for the lowest filling of the orbitals, 2 runs (spin-polarised, light settings): 21 s (24 atoms, 12 k-points) and 96 s (12 atoms, 24 k-points) on 4 vCPUs (AMD EPYC).", "r²SCAN+U relaxation (12 atoms, 150 k-points, spin-polarised, 9 steps): 19 s on 16 vCPUs (AMD EPYC).", "r²SCAN+U single point with band energies, 3 runs (24 atoms, spin-polarised): from 10 s (48 k-points, bands at 15 k-points) to 21 s (168 k-points, bands at 180 k-points) on 16 vCPUs (AMD EPYC), summing to 48 s.", "r²SCAN+U+SOC single point with band energies (24 atoms, 48 k-points, bands at 15 k-points): 1.9 min on 16 vCPUs (AMD EPYC).", "Together these used 1.8 vCPU-hours."]}}